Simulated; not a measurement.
{"material": "Ga(010) on MoB₂(10−14) (rhombohedral MoB₂ structure)", "family": "metal films on borides", "design": {"metal": "Ga(010)", "substrate": "MoB2(10-14)"}, "interface": "Ga(010) on MoB₂(10−14) (rhombohedral MoB₂ structure)", "metal_structure": "α-gallium", "model": "A clean film on a clean face, at 0 K. It is strained to a common cell with at least six of its atoms to a layer, and never to a smaller one or a multiple of that, even where the two lattices match, so it usually meets the face at many different sites. The work of adhesion is the work to part them, or twice the metal's surface energy if that is less. The contact angle follows from it by the Young–Dupré equation.", "method": "r²SCAN+rVV10 with PAW at 450 eV, in the DFT code. The learned potential PET-MAD searched for the face's reconstruction and the film's placing, and DFT relaxed the lowest that it found, with the ceramic's lower half held and the film's outer layers rigid. There is no dipole correction. Each material's crystal and surface energy, and an insulator's band edges, were calculated once beforehand, and aren't among this design's timed runs.", "check_against_measurements": {"summary": "The work of adhesion was compared with published wetting, mostly read at second hand (Samsonov 1973, Passerone 2006 and 2007, and others). Nearly all is of liquid drops, whose works were divided by 0.78, the median ratio of the liquids' measured tensions to the calculated surface energies. On 18 pairs, changes were 1.21 J/m² off, against 1.36 for predicting none. All 18 were calculated to wet fully, though 13 were measured at over 90°, perhaps on oxidised faces. Each value is then twice the metal's surface energy, whatever the substrate. With one disputed pair, Cu on TiB₂, the method is no better than predicting no change. The height is unchecked. Those pairs are all on TiB₂, ZrB₂ and HfB₂, so the other borides are unchecked, as are films of Sb, Bi and compounds.", "properties": {"work of adhesion": {"bar": "missed, with an error in a change of 1.21 J/m² where at most 0.45 was allowed, and 55% of signs right where 80% were needed", "least_change_taken_as_resolved": "1.3 J/m²"}}}, "known_limit": "The work to part is the strained film's, while the metal's surface energy is the unstrained one. The contact angle, the cap on the work of adhesion and any interface energy therefore mix the two, and may be biased where the strain changes the film's area by over 5%, as it does in this cell. The size of that bias wasn't calculated.", "caution": "Some of these results are doubtful; see the notes after them.", "work_of_adhesion_J_per_m2": 2.59, "work_to_part_J_per_m2": 2.59, "work_to_part_before_sides_relax_J_per_m2": 3.07, "work_to_part_by_PET_MAD_J_per_m2": 2.12, "given_back_as_sides_relax_J_per_m2": {"film": 0.25, "ceramic": 0.22}, "contact_angle_degrees": 16, "metal_surface_energy_J_per_m2": 1.32, "ceramic_surface_energy_mean_of_both_faces_J_per_m2": 2.72, "first_layer_above_highest_ceramic_atom_angstrom": 1.83, "first_layer_to_nearest_ceramic_atom": {"Ga–B": {"least_angstrom": 2.11, "mean_angstrom": 2.34, "film_atoms": 10, "film_atoms_near_the_least": 7, "near_means_within_angstrom": 0.35}, "Ga–Mo": {"least_angstrom": 2.63, "mean_angstrom": 2.84, "film_atoms": 10, "film_atoms_near_the_least": 8, "near_means_within_angstrom": 0.35}}, "in_the_top_angstrom_of_a_cell_of_the_bare_face": "4 B and 2 Mo", "area_angstrom2": 93.5, "film_principal_strains": [-0.0176, -0.0494], "angle_as_laid_between_film_shortest_in_plane_bond_and_face_shortest_repeat_degrees": 11.9, "k_mesh": [4, 2, 1], "crystals": ["MoB₂ is indexed in R-3m, with a = 3.010 Å, c = 20.848 Å, as DFT relaxed it. It started from the Materials Project's entry mp-2331, which PET-MAD relaxed first.", "Ga is indexed in Cmce, with a = 4.461 Å, b = 7.564 Å, c = 4.491 Å, as DFT relaxed it."], "structure_relaxed_by_PET_MAD": {"cell_angstrom": [[2.174, -5.613, 0.0], [15.578, 2.806, 0.0], [0.0, 0.0, 30.006]], "elements": ["B", "B", "B", "B", "Mo", "Mo", "Mo", "Mo", "B", "B", "B", "B", "B", "B", "B", "B", "Mo", "Mo", "Mo", "Mo", "B", "B", "B", "B", "B", "B", "B", "B", "Mo", "Mo", "Mo", "Mo", "B", "B", "B", "B", "B", "B", "B", "B", "Mo", "Mo", "Mo", "Mo", "B", "B", "B", "B", "B", "B", "B", "B", "Mo", "Mo", "Mo", "Mo", "B", "B", "B", "B", "B", "B", "B", "B", "Mo", "Mo", "Mo", "Mo", "B", "B", "B", "B", "B", "B", "B", "B", "Mo", "Mo", "Mo", "Mo", "B", "B", "B", "B", "B", "B", "B", "B", "Mo", "Mo", "Mo", "Mo", "B", "B", "B", "B", "Ga", "Ga", "Ga", "Ga", "Ga", "Ga", "Ga", "Ga", "Ga", "Ga", "Ga", "Ga", "Ga", "Ga", "Ga", "Ga", "Ga", "Ga", "Ga", "Ga", "Ga", "Ga", "Ga", "Ga", "Ga", "Ga", "Ga", "Ga", "Ga", "Ga", "Ga", "Ga", "Ga", "Ga", "Ga", "Ga", "Ga", "Ga", "Ga", "Ga", "Ga", "Ga", "Ga", "Ga", "Ga", "Ga", "Ga", "Ga", "Ga", "Ga", "Ga", "Ga", "Ga", "Ga", "Ga", "Ga", "Ga", "Ga", "Ga", "Ga"], "positions_angstrom": [[7.675, -3.481, 5.642], [6.588, -0.674, 5.642], [14.92, -0.674, 5.642], [13.833, 2.132, 5.642], [8.704, -1.469, 5.605], [7.617, 1.337, 5.605], [15.949, 1.337, 5.605], [17.036, -1.469, 5.605], [3.608, -5.057, 5.5], [2.52, -2.251, 5.5], [10.853, -2.251, 5.5], [9.766, 0.556, 5.5], [3.552, -3.465, 6.03], [2.465, -0.658, 6.03], [10.798, -0.658, 6.03], [11.885, -3.465, 6.03], [5.649, -4.266, 6.47], [4.562, -1.46, 6.47], [12.895, -1.46, 6.47], [11.808, 1.346, 6.47], [6.751, -2.225, 6.341], [5.664, 0.582, 6.341], [13.996, 0.582, 6.341], [15.084, -2.225, 6.341], [8.069, -1.716, 7.714], [6.982, 1.091, 7.714], [15.314, 1.091, 7.714], [16.401, -1.716, 7.714], [3.038, -5.278, 7.805], [1.95, -2.472, 7.805], [10.283, -2.472, 7.805], [9.196, 0.335, 7.805], [4.148, -3.234, 7.842], [3.061, -0.428, 7.842], [11.394, -0.428, 7.842], [12.481, -3.234, 7.842], [5.052, -4.498, 8.647], [3.965, -1.692, 8.647], [12.297, -1.692, 8.647], [11.21, 1.115, 8.647], [6.205, -2.438, 8.709], [5.118, 0.369, 8.709], [13.45, 0.369, 8.709], [14.537, -2.438, 8.709], [8.435, -3.188, 8.776], [7.348, -0.382, 8.776], [15.68, -0.382, 8.776], [14.593, 2.425, 8.776], [2.461, -5.502, 10.067], [1.376, -2.697, 10.069], [9.702, -2.696, 10.038], [8.615, 0.107, 10.04], [3.604, -3.446, 10.148], [2.518, -0.638, 10.144], [10.849, -0.637, 10.12], [11.94, -3.445, 10.116], [5.844, -4.193, 10.202], [4.755, -1.387, 10.204], [13.091, -1.385, 10.191], [12.003, 1.419, 10.197], [5.627, -2.664, 11.017], [4.538, 0.143, 11.016], [12.881, 0.148, 11.0], [13.969, -2.662, 10.997], [7.863, -3.408, 11.065], [6.773, -0.606, 11.067], [15.104, -0.606, 11.07], [14.016, 2.202, 11.066], [1.729, -4.172, 11.14], [0.648, -1.365, 11.129], [8.959, -1.37, 11.085], [10.053, -4.178, 11.067], [3.007, -3.68, 12.454], [1.929, -0.87, 12.447], [10.216, -0.881, 12.316], [11.308, -3.693, 12.297], [5.237, -4.425, 12.46], [4.142, -1.629, 12.458], [12.422, -1.644, 12.406], [11.348, 1.165, 12.446], [6.322, -2.4, 12.672], [5.22, 0.411, 12.672], [13.555, 0.403, 12.641], [14.651, -2.398, 12.622], [7.258, -3.648, 13.351], [6.128, -0.854, 13.381], [14.412, -0.879, 13.388], [13.362, 1.944, 13.403], [8.342, -1.606, 13.316], [7.26, 1.187, 13.279], [15.594, 1.192, 13.29], [16.684, -1.609, 13.326], [3.286, -5.186, 13.305], [2.191, -2.383, 13.303], [10.466, -2.4, 13.18], [9.384, 0.405, 13.203], [18.224, -2.803, 15.437], [14.395, -1.074, 15.482], [28.612, -3.476, 14.633], [24.058, -0.509, 15.521], [20.02, 1.147, 15.111], [20.535, -1.559, 15.108], [16.809, 0.217, 15.464], [14.624, -3.879, 15.34], [27.436, -0.648, 14.586], [24.7, -3.259, 15.499], [16.299, -2.004, 16.921], [12.133, -0.362, 16.87], [26.136, -1.453, 16.91], [21.851, 0.148, 16.847], [20.309, -3.591, 16.898], [18.784, -0.58, 16.898], [16.756, -4.556, 16.93], [28.372, -0.03, 16.906], [24.783, 1.636, 16.773], [22.607, -2.368, 16.86], [19.255, -0.886, 19.3], [17.444, -4.815, 19.3], [13.459, -3.131, 19.3], [25.051, 1.359, 19.3], [23.24, -2.57, 19.3], [19.664, -3.406, 19.3], [15.679, -1.722, 19.3], [29.446, -2.845, 19.3], [25.461, -1.161, 19.3], [21.476, 0.523, 19.3], [17.262, -0.044, 20.724], [15.451, -3.973, 20.724], [27.044, 0.517, 20.724], [25.233, -3.412, 20.724], [21.248, -1.728, 20.724], [17.672, -2.564, 20.724], [13.687, -0.88, 20.724], [27.453, -2.003, 20.724], [23.468, -0.319, 20.724], [21.657, -4.248, 20.724], [18.35, -2.85, 23.081], [14.364, -1.166, 23.081], [28.131, -2.289, 23.081], [24.146, -0.605, 23.081], [20.161, 1.079, 23.081], [20.57, -1.442, 23.081], [16.585, 0.242, 23.081], [14.774, -3.687, 23.081], [26.366, 0.804, 23.081], [24.555, -3.125, 23.081], [16.357, -2.008, 24.506], [12.372, -0.325, 24.506], [26.138, -1.447, 24.506], [22.153, 0.237, 24.506], [20.342, -3.692, 24.506], [18.578, -0.6, 24.506], [16.766, -4.529, 24.506], [28.359, -0.038, 24.506], [24.374, 1.646, 24.506], [22.563, -2.283, 24.506]]}, "structure_relaxed_by_DFT": {"cell_angstrom": [[2.174, -5.613, 0.0], [15.578, 2.806, 0.0], [0.0, 0.0, 30.006]], "elements": ["B", "B", "B", "B", "Mo", "Mo", "Mo", "Mo", "B", "B", "B", "B", "B", "B", "B", "B", "Mo", "Mo", "Mo", "Mo", "B", "B", "B", "B", "B", "B", "B", "B", "Mo", "Mo", "Mo", "Mo", "B", "B", "B", "B", "B", "B", "B", "B", "Mo", "Mo", "Mo", "Mo", "B", "B", "B", "B", "B", "B", "B", "B", "Mo", "Mo", "Mo", "Mo", "B", "B", "B", "B", "B", "B", "B", "B", "Mo", "Mo", "Mo", "Mo", "B", "B", "B", "B", "B", "B", "B", "B", "Mo", "Mo", "Mo", "Mo", "B", "B", "B", "B", "B", "B", "B", "B", "Mo", "Mo", "Mo", "Mo", "B", "B", "B", "B", "Ga", "Ga", "Ga", "Ga", "Ga", "Ga", "Ga", "Ga", "Ga", "Ga", "Ga", "Ga", "Ga", "Ga", "Ga", "Ga", "Ga", "Ga", "Ga", "Ga", "Ga", "Ga", "Ga", "Ga", "Ga", "Ga", "Ga", "Ga", "Ga", "Ga", "Ga", "Ga", "Ga", "Ga", "Ga", "Ga", "Ga", "Ga", "Ga", "Ga", "Ga", "Ga", "Ga", "Ga", "Ga", "Ga", "Ga", "Ga", "Ga", "Ga", "Ga", "Ga", "Ga", "Ga", "Ga", "Ga", "Ga", "Ga", "Ga", "Ga"], "positions_angstrom": [[7.675, -3.481, 5.642], [6.588, -0.674, 5.642], [14.92, -0.674, 5.642], [13.833, 2.132, 5.642], [8.704, -1.469, 5.605], [7.617, 1.337, 5.605], [15.949, 1.337, 5.605], [17.036, -1.469, 5.605], [3.608, -5.057, 5.5], [2.52, -2.251, 5.5], [10.853, -2.251, 5.5], [9.766, 0.556, 5.5], [3.552, -3.465, 6.03], [2.465, -0.658, 6.03], [10.798, -0.658, 6.03], [11.885, -3.465, 6.03], [5.649, -4.266, 6.47], [4.562, -1.46, 6.47], [12.895, -1.46, 6.47], [11.808, 1.346, 6.47], [6.751, -2.225, 6.341], [5.664, 0.582, 6.341], [13.996, 0.582, 6.341], [15.084, -2.225, 6.341], [8.069, -1.716, 7.714], [6.982, 1.091, 7.714], [15.314, 1.091, 7.714], [16.401, -1.716, 7.714], [3.038, -5.278, 7.805], [1.95, -2.472, 7.805], [10.283, -2.472, 7.805], [9.196, 0.335, 7.805], [4.148, -3.234, 7.842], [3.061, -0.428, 7.842], [11.394, -0.428, 7.842], [12.481, -3.234, 7.842], [5.052, -4.498, 8.647], [3.965, -1.692, 8.647], [12.297, -1.692, 8.647], [11.21, 1.115, 8.647], [6.205, -2.438, 8.709], [5.118, 0.369, 8.709], [13.45, 0.369, 8.709], [14.537, -2.438, 8.709], [8.435, -3.188, 8.776], [7.348, -0.382, 8.776], [15.68, -0.382, 8.776], [14.593, 2.425, 8.776], [2.431, -5.511, 10.054], [1.346, -2.707, 10.055], [9.677, -2.704, 10.028], [8.589, 0.098, 10.03], [3.591, -3.451, 10.142], [2.508, -0.641, 10.138], [10.834, -0.646, 10.127], [11.921, -3.448, 10.124], [5.828, -4.197, 10.18], [4.739, -1.391, 10.181], [13.071, -1.39, 10.175], [11.982, 1.414, 10.178], [5.624, -2.663, 10.984], [4.538, 0.144, 10.985], [12.871, 0.146, 10.971], [13.96, -2.661, 10.967], [7.85, -3.414, 11.049], [6.76, -0.609, 11.047], [15.09, -0.611, 11.054], [14.0, 2.199, 11.05], [1.726, -4.171, 11.129], [0.643, -1.364, 11.123], [8.95, -1.373, 11.075], [10.037, -4.182, 11.06], [2.987, -3.686, 12.425], [1.902, -0.874, 12.418], [10.201, -0.888, 12.309], [11.285, -3.698, 12.292], [5.227, -4.426, 12.421], [4.131, -1.63, 12.421], [12.42, -1.643, 12.387], [11.34, 1.169, 12.406], [6.317, -2.398, 12.622], [5.219, 0.412, 12.626], [13.544, 0.409, 12.602], [14.644, -2.397, 12.582], [7.241, -3.651, 13.33], [6.129, -0.852, 13.349], [14.418, -0.868, 13.329], [13.348, 1.945, 13.366], [8.354, -1.605, 13.312], [7.265, 1.201, 13.284], [15.582, 1.203, 13.28], [16.68, -1.616, 13.322], [3.265, -5.189, 13.278], [2.162, -2.391, 13.26], [10.477, -2.396, 13.213], [9.389, 0.408, 13.222], [18.318, -2.768, 15.414], [14.452, -0.982, 15.439], [28.581, -3.458, 14.65], [23.976, -0.495, 15.506], [19.914, 1.146, 15.048], [20.683, -1.56, 15.051], [16.937, 0.263, 15.425], [14.746, -3.797, 15.363], [27.501, -0.64, 14.589], [24.687, -3.272, 15.471], [16.369, -1.91, 16.889], [12.185, -0.291, 16.813], [26.105, -1.359, 16.81], [21.808, 0.18, 16.837], [20.381, -3.543, 16.912], [18.876, -0.599, 16.892], [16.878, -4.481, 16.91], [28.483, 0.025, 16.868], [24.76, 1.664, 16.728], [22.666, -2.375, 16.86], [19.289, -0.881, 19.281], [17.478, -4.81, 19.281], [13.492, -3.126, 19.281], [25.085, 1.364, 19.281], [23.274, -2.565, 19.281], [19.698, -3.401, 19.281], [15.713, -1.717, 19.281], [29.48, -2.84, 19.281], [25.494, -1.156, 19.281], [21.509, 0.528, 19.281], [17.296, -0.039, 20.706], [15.485, -3.968, 20.706], [27.078, 0.522, 20.706], [25.266, -3.407, 20.706], [21.281, -1.723, 20.706], [17.705, -2.559, 20.706], [13.72, -0.875, 20.706], [27.487, -1.998, 20.706], [23.502, -0.314, 20.706], [21.691, -4.243, 20.706], [18.383, -2.845, 23.063], [14.398, -1.161, 23.063], [28.165, -2.284, 23.063], [24.179, -0.6, 23.063], [20.194, 1.084, 23.063], [20.604, -1.436, 23.063], [16.618, 0.248, 23.063], [14.807, -3.682, 23.063], [26.4, 0.809, 23.063], [24.589, -3.12, 23.063], [16.39, -2.003, 24.488], [12.405, -0.32, 24.488], [26.172, -1.442, 24.488], [22.187, 0.242, 24.488], [20.376, -3.687, 24.488], [18.611, -0.594, 24.488], [16.8, -4.524, 24.488], [28.392, -0.033, 24.488], [24.407, 1.651, 24.488], [22.596, -2.278, 24.488]]}, "notes_on_the_results": {"warnings": ["The first layer's atoms have moved sideways against one another by 0.7 Å in rms, so that layer has turned or rearranged under the rest of the film, and the results are for that structure. In PET-MAD this placing takes 2.12 J/m² to part, against a median of 2.07 for all 16.", "Ga(010) is a costly face of α-Ga (1.32 J/m², against 0.75 for (100) by the same method), so it overstates how strongly gallium can hold."]}, "run_times": ["search of a film's placings with PET-MAD (156 atoms): 134 s on 16 vCPUs (AMD EPYC).", "r²SCAN+rVV10 relaxation of a slab, 5 runs (60 to 156 atoms): 130 to 1,123 s each on 16 vCPUs (AMD EPYC, Intel Xeon)."]}